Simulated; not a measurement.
{"title": "Electromigration barriers: the Pd vacancy on PdSi(100)", "crystal": {"formula": "PdSi", "structure": "MnP type", "space group": "Pnma (62)", "r²SCAN conventional cell's edges in Å, and its angles": [5.583, 3.45, 6.13, 90.0, 90.0, 90.0]}, "face": "An ideal cut, bare and relaxed, with no search for a reconstruction or segregation. It has Si outermost. Of this plane's 3 ideal cuts it's the lowest in r²SCAN, at the exact composition. Those cuts are all between whole layers. A face with only part of its top layer wasn't among them, and can be lower.", "method": "Plane-wave PAW DFT, in a periodic slab of 120 atoms, 9.3 Å thick, with its lowest layers held, about 15 Å of vacuum and a dipole correction, at the perfect crystal's lattice at 0 K, with no spin–orbit coupling or zero-point energy. The learned potential PET-MAD proposed the starting structures, and gives none of the values. Structures and vibrations are r²SCAN's, without spin, with 0.25 eV of Gaussian smearing and k-points about 0.23 Å⁻¹ apart. Energies are single points on an interpolated mesh that is twice as fine, extrapolated from 0.15 eV of smearing to none, each with a search for lower electronic and magnetic states at 0.23 Å⁻¹. PBEsol and RPBE take those structures, scaled to their own volumes of the crystal. The smooth cutoff's middle is 390 eV in r²SCAN and 360 eV in the others. In our usual cell, of 90 sites, the defect came too near its own image, so the whole search was repeated in this wider one. The runs below include every cell's, and our tests of size began from the usual cells. The chemical potentials come from a bulk cell of 96 sites. The vibrations of the saddle of hop 15, the saddle of hop 16, the saddle of hop 17, the saddle of hop 18 and the saddle of hop 20 were run separately, in 56 minutes on an H100, and aren't among its listed runs.", "lab_check": "This method missed its lab check. The main method differed from 11 measured barriers of a metal's own adatom, on faces of Al, Cu, Ir, Rh and W, by 22% on average (9 too high), and gave no value for 1 more. Our limit for passing is 20%. Vacancies, formation energies and compounds' faces are unchecked.", "our_tests": "In r²SCAN, on pure metals, larger slabs moved 47 defects' easiest barriers on average by 5% of their mean size (0.29 eV at most, and 8 by over 10%), their formation energies by 10% (0.22 eV, and 22), and 39 activation energies by 4% (0.28 eV, and 7). Denser k-points moved barriers and activation energies by under 1% on average, and δD's prefactor by up to twofold. Compounds' faces weren't tested so. A search can miss a lower form or route. ", "about": "As this defect travels it carries 1 Pd atom the other way. A migration barrier is the highest saddle of the lowest route found on which the defect advances without end, over the lowest form that has the same atoms, which needn't lie on that route. How much it carries depends on its number too, so the activation energy adds its formation energy, with atoms taken from or given to the bulk. That is an effective energy at 300 °C, with the chemical potentials that the bulk's single defects set at the exact composition. δD is its number per area in equilibrium, with its vibrations' entropy, times its diffusion coefficient and an atom's volume, on a terrace with no steps or thermal expansion. Neither δD nor the activation energy is given where it forms for under 0.15 eV in this slab, since a face with so cheap a defect wouldn't stay as it was cut. Rates are from classical harmonic transition-state theory, with the forms in equilibrium with each other, and are poor for barriers under about 0.15 eV. All methods use r²SCAN's vibrations of all the free atoms, in which any mode under 0.3 THz counts as that, but for a saddle's unstable one. Diffusion is that of a walk on the listed hops. A hop with no prefactor of its own takes that of r²SCAN's limiting one, and a form with no vibrations of its own takes the entropy of r²SCAN's lowest. The walk's count of parallel paths can be threefold off. The temperatures stand for a working chip, an accelerated test and the hottest step in making its wiring, at zero pressure. The current's force isn't calculated here. Lengths are in Å, volumes in Å³, charges in e and moments in μB. Bader charges are rough, and are left out where the program found their basins unstable. In r²SCAN the Pd vacancy on (100) rests at 0 K as Si vacancy and Si on Pd's site, which is 0.48 eV lower, and its barrier counts from there.", "search": {"about": "The potential tried hops of near atoms of either element into an empty site, and of two in a chain where one alone fell back. The defect had to stay within about 5 Å across, with at most three further misplaced atoms or empty sites, and no deeper than 1.6 Å. That width left out its displaced neighbours. A second search, from another seed, went on from the first. It sought no saddle over 7 eV. r²SCAN screened the likely hops by single points, and refined the lowest routes by climbing-image elastic bands.", "on the potential": {"forms": 64, "elastic bands": 275}, "in r²SCAN": {"single points": 57, "relaxations": 19, "elastic bands": 28}}, "supercell": [[13.8002, 0.0, 0.0], [6.9001, 12.2611, 0.0], [0.0, 0.0, 24.0]], "top layers of the clean face, in r²SCAN": {"Si": {"mean Bader charge": 0.56}, "Pd": {"mean Bader charge": -0.72}}, "forms, with energies over each method's lowest": [{"form": 1, "energy, eV": {"r²SCAN": 0.0, "PBEsol": 0.0, "RPBE": 0.0}, "in r²SCAN": {"parts": [{"part": "Si vacancy", "site's depth under the top": 0.0, "neighbours": {"Pd": "1 at 2.48, 1 at 2.63", "Si": "1 at 2.50, 1 at 2.57, 1 at 2.62"}, "neighbours in the perfect cell": {"Pd": "2 at 2.42, 1 at 2.43", "Si": "2 at 2.66"}, "neighbours' mean Bader charges": {"Pd": -0.63, "Si": 0.49}}, {"part": "Si on Pd's site", "site's depth under the top": 0.9, "neighbours": {"Si": "1 at 2.45, 1 at 2.50, 1 at 2.52", "Pd": "1 at 2.61, 1 at 2.65, 1 at 2.68"}, "Bader charge": 0.14}], "the parts' distances from each other, from an antisite's lattice site": [2.42], "other atoms far off any site, with that distance": [["Si", 1.86]], "structure": {"elements, in order": "Si24Pd32Si32Pd31", "positions": [[14.6627, 5.6875, 7.4988], [2.5875, 2.6223, 8.3258], [14.6627, 3.5083, 10.2904], [4.3126, 5.6875, 7.4988], [6.0376, 2.6223, 8.3258], [4.3126, 3.5083, 10.2904], [18.1127, 11.818, 7.4988], [6.0376, 8.7528, 8.3258], [18.1127, 9.6388, 10.2904], [7.7626, 5.6875, 7.4988], [9.4876, 2.6223, 8.3258], [7.7626, 3.5083, 10.2904], [7.7626, 11.818, 7.4988], [9.4876, 8.7528, 8.3258], [7.7626, 9.6388, 10.2904], [11.2126, 5.6875, 7.4988], [12.9377, 2.6223, 8.3258], [11.2126, 3.5083, 10.2904], [11.2126, 11.818, 7.4988], [12.9377, 8.7528, 8.3258], [11.2126, 9.6388, 10.2904], [14.6627, 11.818, 7.4988], [16.3877, 8.7528, 8.3258], [14.6627, 9.6388, 10.2904], [2.5875, 4.2367, 6.5], [14.6627, 1.8939, 6.5331], [16.3877, 4.9591, 9.2916], [0.8625, 1.1714, 9.3247], [6.0376, 4.2367, 6.5], [4.3126, 1.8939, 6.5331], [6.0376, 4.9591, 9.2916], [4.3126, 1.1714, 9.3247], [6.0376, 10.3672, 6.5], [18.1127, 8.0244, 6.5331], [19.8377, 11.0896, 9.2916], [4.3126, 7.3019, 9.3247], [9.4876, 4.2367, 6.5], [7.7626, 1.8939, 6.5331], [9.4876, 4.9591, 9.2916], [7.7626, 1.1714, 9.3247], [9.4876, 10.3672, 6.5], [7.7626, 8.0244, 6.5331], [9.4876, 11.0896, 9.2916], [7.7626, 7.3019, 9.3247], [12.9377, 4.2367, 6.5], [11.2126, 1.8939, 6.5331], [12.9377, 4.9591, 9.2916], [11.2126, 1.1714, 9.3247], [12.9377, 10.3672, 6.5], [11.2126, 8.0244, 6.5331], [12.9377, 11.0896, 9.2916], [11.2126, 7.3019, 9.3247], [16.3877, 10.3672, 6.5], [14.6627, 8.0244, 6.5331], [16.3877, 11.0896, 9.2916], [14.6627, 7.3019, 9.3247], [2.6111, 0.4119, 11.1881], [14.5966, 5.7087, 13.1331], [2.6914, 2.6732, 13.9889], [14.6968, 3.4488, 15.7417], [6.0284, 0.4213, 11.1809], [4.2014, 5.6709, 13.0906], [6.051, 2.7111, 14.1854], [6.0766, 5.1127, 14.6838], [6.0333, 6.5632, 11.1376], [18.1424, 11.8358, 13.1553], [6.029, 8.8038, 13.919], [18.2351, 9.508, 15.8953], [9.47, 0.4058, 11.1981], [7.8919, 5.6865, 13.056], [9.4393, 2.6573, 13.8572], [9.2684, 2.57, 16.3435], [9.5084, 6.5692, 11.1317], [7.747, 11.8082, 13.1378], [9.3801, 8.6633, 14.0471], [7.6741, 9.531, 15.8606], [12.9533, 0.4201, 11.1555], [11.2359, 5.6772, 13.1892], [12.9232, 2.5444, 14.0148], [11.274, 3.6011, 15.8584], [12.9221, 6.5427, 11.1638], [11.1657, 11.8291, 13.1819], [12.921, 8.751, 13.9937], [11.1457, 9.6594, 15.7662], [16.364, 6.5524, 11.151], [14.6853, 11.8171, 13.2113], [16.5074, 8.6723, 14.0671], [14.7174, 9.7202, 15.7225], [2.5574, 4.1965, 12.0434], [14.6717, 1.872, 12.09], [0.9519, 1.2486, 14.8511], [6.0331, 4.2726, 12.1426], [4.3277, 1.9111, 12.0978], [2.4108, 5.014, 14.7462], [4.3221, 1.2256, 14.8429], [6.0321, 10.3434, 12.031], [18.098, 8.0062, 12.0991], [19.833, 11.0628, 14.8779], [4.5025, 7.2363, 14.8728], [9.5407, 4.2062, 12.0025], [7.7337, 1.8992, 12.1138], [9.5202, 4.9241, 14.7764], [7.8207, 1.2428, 14.9089], [9.484, 10.3329, 12.0929], [7.7681, 8.0082, 12.0939], [9.3743, 11.0157, 14.8955], [7.5641, 7.2501, 14.8655], [12.9263, 4.195, 12.0951], [11.2348, 1.8677, 12.0857], [12.9857, 4.9439, 14.8868], [11.0999, 1.2766, 14.8951], [12.9359, 10.3621, 12.0955], [11.2126, 8.0076, 12.0948], [12.9074, 11.067, 14.8763], [11.2133, 7.401, 14.8847], [16.3801, 10.3423, 12.1168], [14.6493, 8.0057, 12.0899], [16.5588, 11.0123, 14.9153], [14.6538, 7.4455, 14.88]]}}}, {"form": 2, "energy, eV": {"r²SCAN": 0.36, "PBEsol": 0.2, "RPBE": 0.26}, "in r²SCAN": {"parts": [{"part": "Si vacancy", "site's depth under the top": 0.0}, {"part": "Si on Pd's site", "site's depth under the top": 0.9}], "the parts' distances from each other, from an antisite's lattice site": [2.42]}}, {"form": 3, "energy, eV": {"r²SCAN": 0.48, "PBEsol": 0.51}, "in r²SCAN": {"parts": [{"part": "Pd vacancy", "site's depth under the top": 0.9}], "other atoms far off any site, with that distance": [["Si", 1.72], ["Si", 1.72]]}}, {"form": 4, "energy, eV": {"r²SCAN": 0.53, "RPBE": 0.47}, "in r²SCAN": {"parts": [{"part": "Si vacancy", "site's depth under the top": 0.0}, {"part": "Si on Pd's site", "site's depth under the top": 0.9}], "the parts' distances from each other, from an antisite's lattice site": [2.42], "other atoms far off any site, with that distance": [["Si", 1.61]]}}, {"form": 5, "energy, eV": {"r²SCAN": 0.64, "PBEsol": 0.47, "RPBE": 0.58}, "in r²SCAN": {"parts": [{"part": "Si vacancy", "site's depth under the top": 0.0}, {"part": "Si on Pd's site", "site's depth under the top": 0.9}, {"part": "Si on Pd's site", "site's depth under the top": 0.9}, {"part": "Pd on Si's site", "site's depth under the top": 0.0}], "the parts' distances from each other, from an antisite's lattice site": [4.22, 2.42, 3.45, 4.07, 2.43, 2.42], "other atoms far off any site, with that distance": [["Si", 1.57], ["Pd", 1.0], ["Si", 0.92]]}}, {"form": 6, "energy, eV": {"r²SCAN": 0.72, "PBEsol": 0.62, "RPBE": 0.59}, "in r²SCAN": {"parts": [{"part": "Si vacancy", "site's depth under the top": 0.0}, {"part": "Pd vacancy", "site's depth under the top": 0.9}, {"part": "Si on Pd's site", "site's depth under the top": 0.9}, {"part": "Pd on Si's site", "site's depth under the top": 0.0}, {"part": "Si adatom", "height over the top": -0.32, "straight beneath": "no atom", "neighbours": {"Si": "1 at 2.41, 1 at 2.58", "Pd": "2 at 2.47, 1 at 2.50"}}], "dumbbell": "Si and Si share Pd's site, 2.41 Å apart.", "the parts' distances from each other, from an antisite's lattice site": [2.42, 4.22, 3.45, 3.32, 4.07, 2.42, 1.41, 2.43, 3.69, 1.47], "other atoms far off any site, with that distance": [["Si", 1.31], ["Pd", 1.12]]}}, {"form": 7, "energy, eV": {"r²SCAN": 0.73, "PBEsol": 0.68}, "in r²SCAN": {"parts": [{"part": "Si vacancy", "site's depth under the top": 0.0}, {"part": "Pd vacancy", "site's depth under the top": 0.9}, {"part": "Si on Pd's site", "site's depth under the top": 0.9}, {"part": "Pd adatom", "height over the top": -0.89, "straight beneath": "no atom", "neighbours": {"Si": "1 at 2.35, 1 at 2.38, 1 at 2.44, 1 at 2.58, 1 at 2.70", "Pd": "1 at 2.85"}}], "dumbbell": "Pd and Si share Si's site, 2.58 Å apart.", "the parts' distances from each other, from an antisite's lattice site": [5.45, 2.42, 3.22, 3.45, 2.31, 1.58], "other atoms far off any site, with that distance": [["Si", 1.6], ["Si", 0.85]]}}, {"form": 8, "energy, eV": {"r²SCAN": 0.77, "PBEsol": 0.62, "RPBE": 0.7}, "in r²SCAN": {"parts": [{"part": "Pd vacancy", "site's depth under the top": 0.9}], "other atoms far off any site, with that distance": [["Si", 1.36], ["Si", 1.36]]}}, {"form": 9, "energy, eV": {"r²SCAN": 0.96, "PBEsol": 0.95}, "in r²SCAN": {"parts": [{"part": "Pd vacancy", "site's depth under the top": 0.9}], "other atoms far off any site, with that distance": [["Pd"], ["Si", 0.99], ["Si", 0.93], ["Si", 0.64]]}}, {"form": 10, "energy, eV": {"r²SCAN": 0.99, "PBEsol": 0.93, "RPBE": 0.86}, "in r²SCAN": {"parts": [{"part": "Pd vacancy", "site's depth under the top": 0.9}], "other atoms far off any site, with that distance": [["Si", 1.79], ["Si"]]}}, {"form": 11, "energy, eV": {"r²SCAN": 1.05, "PBEsol": 0.85, "RPBE": 1.0}, "in r²SCAN": {"parts": [{"part": "Pd vacancy", "site's depth under the top": 0.9}], "other atoms far off any site, with that distance": [["Si", 1.82]]}}, {"form": 12, "energy, eV": {"PBEsol": 0.87, "RPBE": 1.05}, "in r²SCAN": {"parts": [{"part": "Pd vacancy", "site's depth under the top": 0.9}], "other atoms far off any site, with that distance": [["Si", 1.64]]}}, {"form": 13, "energy, eV": {"PBEsol": 1.04, "RPBE": 1.08}, "in r²SCAN": {"parts": [{"part": "Si vacancy", "site's depth under the top": 1.8}, {"part": "Si on Pd's site", "site's depth under the top": 0.9}], "the parts' distances from each other, from an antisite's lattice site": [2.36], "other atoms far off any site, with that distance": [["Si", 1.62], ["Si", 0.97]]}}, {"form": 14, "energy, eV": {"PBEsol": 0.98, "RPBE": 0.98}, "in r²SCAN": {"parts": [{"part": "Pd vacancy", "site's depth under the top": 0.9}]}}, {"form": 15, "energy, eV": {"PBEsol": 0.9, "RPBE": 1.02}, "in r²SCAN": {"parts": [{"part": "Pd vacancy", "site's depth under the top": 0.9}], "other atoms far off any site, with that distance": [["Si", 0.76]]}}, {"form": 16, "energy, eV": {"r²SCAN": 1.15, "PBEsol": 1.04, "RPBE": 1.02}, "in r²SCAN": {"parts": [{"part": "Pd vacancy", "site's depth under the top": 0.9}], "other atoms far off any site, with that distance": [["Si", 1.78], ["Si", 0.61]]}}, {"form": 17, "energy, eV": {"r²SCAN": 1.19, "PBEsol": 1.03}, "in r²SCAN": {"parts": [{"part": "Pd vacancy", "site's depth under the top": 0.9}], "other atoms far off any site, with that distance": [["Si", 1.67]]}}], "hops, with energies likewise": [{"hop": 1, "from form": 2, "to form": 1, "moves": ["Si goes 1.9 Å, from Si's site to off the sites"], "saddle, eV": {"r²SCAN": 0.46, "PBEsol": 0.28, "RPBE": 0.36}}, {"hop": 2, "from form": 4, "to form": 2, "moves": ["Si goes 1.68 Å, from off the sites to Si's site"], "saddle, eV": {"r²SCAN": 0.71, "PBEsol": 0.53, "RPBE": 0.58}}, {"hop": 3, "from form": 1, "to form": 7, "moves": ["Pd goes 2.33 Å, from Pd's site to off the sites"], "saddle, eV": {"r²SCAN": 0.75, "PBEsol": 0.66, "RPBE": 0.64}}, {"hop": 4, "from form": 2, "to form": 8, "moves": ["Si goes 1.59 Å, from Pd's site to off the sites", "Si goes 1.54 Å, from Si's site to off the sites"], "saddle, eV": {"r²SCAN": 0.88, "PBEsol": 0.7, "RPBE": 0.77}}, {"hop": 5, "from form": 6, "to form": 5, "moves": ["Pd goes 1.86 Å", "Si goes 1.1 Å"], "saddle, eV": {"r²SCAN": 1.07, "PBEsol": 1.01, "RPBE": 0.91}}, {"hop": 6, "from form": 1, "to form": 9, "moves": ["Pd goes 1.74 Å, from Pd's site to off the sites", "Si goes 1.45 Å, from Si's site to off the sites", "Si goes 1.35 Å, from off the sites to Si's site", "Si goes 1.08 Å, from Pd's site to off the sites"], "saddle, eV": {"r²SCAN": 1.1, "RPBE": 0.96}}, {"hop": 7, "from form": 2, "to form": 9, "moves": ["Pd goes 1.82 Å, from Pd's site to off the sites", "Si goes 1.48 Å, from Si's site to off the sites", "Si goes 1.2 Å, from Pd's site to off the sites"], "saddle, eV": {"r²SCAN": 1.12, "PBEsol": 1.01, "RPBE": 0.99}}, {"hop": 8, "from form": 12, "to form": 11, "moves": ["Si goes 0.55 Å", "Si goes 0.55 Å"], "saddle, eV": {"r²SCAN": 1.16, "PBEsol": 0.89, "RPBE": 1.08}}, {"hop": 9, "from form": 15, "to form": 11, "moves": ["Si goes 1.12 Å, from Si's site to off the sites"], "saddle, eV": {"PBEsol": 0.91, "RPBE": 1.03}}, {"hop": 10, "from form": 14, "to form": 2, "moves": ["Si goes 2.22 Å, from Si's site to Pd's site"], "saddle, eV": {"r²SCAN": 1.2, "PBEsol": 1.02, "RPBE": 1.03}}, {"hop": 11, "from form": 7, "to form": 4, "moves": ["Si goes 2.82 Å, from off the sites to Pd's site", "Pd goes 1.44 Å, from off the sites to Pd's site", "Si goes 1.36 Å, from Pd's site to off the sites"], "saddle, eV": {"PBEsol": 1.16}, "r²SCAN Vineyard prefactor from form 1, THz": 18.0}, {"hop": 12, "from form": 9, "to form": 13, "moves": ["Si goes 1.38 Å", "Pd goes 1.06 Å, from off the sites to Pd's site"], "saddle, eV": {"r²SCAN": 1.25}}, {"hop": 13, "from form": 16, "to form": 10, "moves": ["Si goes 1.23 Å, from Si's site to off the sites", "Si goes 0.9 Å"], "saddle, eV": {"r²SCAN": 1.18, "PBEsol": 1.06, "RPBE": 1.04}}, {"hop": 14, "from form": 17, "to form": 13, "saddle, eV": {"r²SCAN": 1.25, "PBEsol": 1.08, "RPBE": 1.16}}, {"hop": 15, "from form": 9, "to form": 10, "moves": ["Pd goes 1.61 Å, from off the sites to Pd's site", "Si goes 1.58 Å, from off the sites to Si's site", "Si goes 1.27 Å, from Si's site to off the sites"], "r²SCAN Vineyard prefactor from form 1, THz": 22.0}, {"hop": 16, "from form": 7, "to form": 14, "moves": ["Si goes 2.0 Å, from Pd's site to Si's site", "Pd goes 1.32 Å, from off the sites to Pd's site", "Si goes 1.31 Å, from off the sites to Si's site"], "saddle, eV": {"r²SCAN": 1.32, "PBEsol": 1.19, "RPBE": 1.16}, "r²SCAN Vineyard prefactor from form 1, THz": 23.0}, {"hop": 17, "from form": 5, "to form": 11, "moves": ["Pd goes 2.16 Å, from off the sites to Pd's site", "Si goes 2.13 Å, from Pd's site to Si's site", "Si goes 1.5 Å", "Si goes 1.58 Å, from off the sites to Si's site"], "saddle, eV": {"r²SCAN": 1.29, "PBEsol": 1.16}, "r²SCAN Vineyard prefactor from form 1, THz": 4.6}, {"hop": 18, "from form": 15, "to form": 16, "moves": ["Si goes 1.72 Å, from Si's site to off the sites"], "saddle, eV": {"r²SCAN": 1.32, "RPBE": 1.17}, "r²SCAN Vineyard prefactor from form 1, THz": 8.5}, {"hop": 19, "from form": 6, "to form": 8, "moves": ["Si goes 2.16 Å, from Pd's site to Si's site", "Pd goes 2.21 Å, from off the sites to Pd's site", "Si goes 1.5 Å"], "saddle, eV": {"RPBE": 1.17}, "r²SCAN Vineyard prefactor from form 1, THz": 31.0}, {"hop": 20, "from form": 17, "to form": 15, "moves": ["Si goes 1.55 Å, from off the sites to Si's site"], "saddle, eV": {"r²SCAN": 1.41, "PBEsol": 1.18, "RPBE": 1.27}, "r²SCAN Vineyard prefactor from form 1, THz": 8.0}], "directions": {"along [010]": {"the hops in one period of r²SCAN's route, each in some orientation and sense": [11, 2, 1, 3], "limiting hop": {"r²SCAN": 11, "PBEsol": 15, "RPBE": 11}, "each method's limiting saddle over the plain Pd vacancy on (100), eV": {"r²SCAN": 0.75, "PBEsol": 0.63, "RPBE": 0.71}, "rates": {"r²SCAN unstable mode, i THz": 2.6, "r²SCAN Vineyard prefactor from form 1, in the fixed cell, THz": 18.0, "prefactor in a method with another limiting hop or lowest form, from r²SCAN's vibrations of those, as used, THz": {"PBEsol": 22.0}, "log10 of the passages over one such saddle each way, per second, over the number of defects in the lowest form": {"100 °C": {"r²SCAN": -3.4, "PBEsol": -2.1, "RPBE": -2.1, "spread": 1.3}, "300 °C": {"r²SCAN": 2.4, "PBEsol": 3.3, "RPBE": 3.3, "spread": 0.9}, "400 °C": {"r²SCAN": 4.0, "PBEsol": 4.8, "RPBE": 4.8, "spread": 0.8}}}, "log10 of the defect's own diffusion coefficient at 300 °C, in cm²/s": {"r²SCAN": -12.4, "PBEsol": -11.6, "RPBE": -11.4}, "limiting saddle, in r²SCAN": {"moving atoms": [{"element": "Si", "off the straight line": 0.71, "neighbours": {"Si": "1 at 2.36, 1 at 2.41", "Pd": "1 at 2.41"}, "Bader charge": 0.11}, {"element": "Pd", "off the straight line": 0.1, "neighbours": {"Si": "1 at 2.34, 1 at 2.41, 2 at 2.44, 1 at 2.84", "Pd": "2 at 2.88"}, "Bader charge": -0.72}, {"element": "Si", "off the straight line": 0.07, "neighbours": {"Pd": "1 at 2.31, 1 at 2.34, 1 at 2.43", "Si": "1 at 2.81"}}], "structure": {"elements, in order": "Si24Pd32Si32Pd31", "positions": [[14.6627, 5.6875, 7.4988], [2.5875, 2.6223, 8.3258], [14.6627, 3.5083, 10.2904], [4.3126, 5.6875, 7.4988], [6.0376, 2.6223, 8.3258], [4.3126, 3.5083, 10.2904], [18.1127, 11.818, 7.4988], [6.0376, 8.7528, 8.3258], [18.1127, 9.6388, 10.2904], [7.7626, 5.6875, 7.4988], [9.4876, 2.6223, 8.3258], [7.7626, 3.5083, 10.2904], [7.7626, 11.818, 7.4988], [9.4876, 8.7528, 8.3258], [7.7626, 9.6388, 10.2904], [11.2126, 5.6875, 7.4988], [12.9377, 2.6223, 8.3258], [11.2126, 3.5083, 10.2904], [11.2126, 11.818, 7.4988], [12.9377, 8.7528, 8.3258], [11.2126, 9.6388, 10.2904], [14.6627, 11.818, 7.4988], [16.3877, 8.7528, 8.3258], [14.6627, 9.6388, 10.2904], [2.5875, 4.2367, 6.5], [14.6627, 1.8939, 6.5331], [16.3877, 4.9591, 9.2916], [0.8625, 1.1714, 9.3247], [6.0376, 4.2367, 6.5], [4.3126, 1.8939, 6.5331], [6.0376, 4.9591, 9.2916], [4.3126, 1.1714, 9.3247], [6.0376, 10.3672, 6.5], [18.1127, 8.0244, 6.5331], [19.8377, 11.0896, 9.2916], [4.3126, 7.3019, 9.3247], [9.4876, 4.2367, 6.5], [7.7626, 1.8939, 6.5331], [9.4876, 4.9591, 9.2916], [7.7626, 1.1714, 9.3247], [9.4876, 10.3672, 6.5], [7.7626, 8.0244, 6.5331], [9.4876, 11.0896, 9.2916], [7.7626, 7.3019, 9.3247], [12.9377, 4.2367, 6.5], [11.2126, 1.8939, 6.5331], [12.9377, 4.9591, 9.2916], [11.2126, 1.1714, 9.3247], [12.9377, 10.3672, 6.5], [11.2126, 8.0244, 6.5331], [12.9377, 11.0896, 9.2916], [11.2126, 7.3019, 9.3247], [16.3877, 10.3672, 6.5], [14.6627, 8.0244, 6.5331], [16.3877, 11.0896, 9.2916], [14.6627, 7.3019, 9.3247], [2.607, 0.4314, 11.1772], [14.6059, 5.6377, 13.0623], [2.6869, 2.5863, 13.9892], [13.7695, 4.1625, 15.5341], [6.049, 0.411, 11.1717], [4.3218, 5.6214, 13.1735], [6.0286, 2.6659, 14.0397], [4.2764, 5.0746, 15.9246], [6.0379, 6.5416, 11.1722], [18.0938, 11.8404, 13.1744], [6.0127, 8.7286, 14.0122], [18.076, 9.5412, 15.8401], [9.4722, 0.4045, 11.1716], [7.8524, 5.7172, 13.1071], [9.4934, 2.5913, 13.989], [7.8725, 3.4097, 15.8602], [9.4813, 6.5419, 11.1722], [7.7312, 11.8688, 13.2472], [9.4878, 8.7997, 13.9819], [7.7472, 9.7048, 15.7757], [12.9485, 0.4181, 11.1754], [11.1754, 5.6632, 13.167], [12.9368, 2.6346, 13.8717], [11.4677, 3.6994, 15.7193], [12.9226, 6.5546, 11.1561], [11.2339, 11.8259, 13.1452], [12.9182, 8.718, 13.9853], [11.2238, 9.6395, 15.8062], [16.3987, 6.5348, 11.1715], [14.6732, 11.8072, 13.1638], [16.38, 8.6994, 13.9791], [14.6632, 9.5884, 15.7861], [2.6334, 4.2017, 12.0946], [14.6844, 1.8962, 12.0707], [16.002, 4.8092, 14.8786], [6.0546, 4.2232, 12.1024], [4.3455, 1.9048, 12.0854], [6.3468, 4.9686, 14.9021], [4.3775, 1.1855, 14.8379], [6.0363, 10.3602, 12.0947], [18.1179, 7.9945, 12.1163], [19.7396, 11.0556, 14.9094], [4.2949, 7.2815, 14.9059], [9.4956, 4.1828, 12.057], [7.7557, 1.8828, 12.0997], [9.5217, 4.9186, 14.8732], [7.7461, 1.2228, 14.8905], [9.4588, 10.3752, 12.0834], [7.7445, 8.0232, 12.0914], [9.5101, 11.1041, 14.8881], [7.8078, 7.4451, 14.8819], [12.8674, 4.2466, 12.0365], [11.194, 1.8699, 12.0787], [14.6778, 1.356, 14.8604], [11.2635, 1.3285, 14.8954], [12.9546, 10.3344, 12.0742], [11.2066, 8.0212, 12.0926], [12.9663, 11.0346, 14.8802], [11.1497, 7.3851, 14.8495], [16.3828, 10.3329, 12.0777], [14.6657, 7.9869, 12.0981], [16.4119, 11.0207, 14.8883], [14.6273, 7.3287, 14.8547]]}}}, "across [010]": {"the hops in one period of r²SCAN's route, each in some orientation and sense": [19, 4, 7, 12, 14, 20, 9, 17, 5], "limiting hop": {"r²SCAN": 19, "PBEsol": 19, "RPBE": 17}, "form 1 isn't on this route, whose barrier from its own lowest form is, in eV": {"r²SCAN": 1.06, "PBEsol": 1.09, "RPBE": 1.01}, "each method's limiting saddle over the plain Pd vacancy on (100), eV": {"r²SCAN": 0.94, "PBEsol": 0.77, "RPBE": 0.78}, "rates": {"r²SCAN unstable mode, i THz": 1.3, "r²SCAN Vineyard prefactor from form 1, in the fixed cell, THz": 31.0, "prefactor in a method with another limiting hop or lowest form, from r²SCAN's vibrations of those, as used, THz": {"RPBE": 4.6}, "log10 of the passages over one such saddle each way, per second, over the number of defects in the lowest form": {"100 °C": {"r²SCAN": -5.7, "PBEsol": -3.9, "RPBE": -3.6, "spread": 2.1}, "300 °C": {"r²SCAN": 1.0, "PBEsol": 2.2, "RPBE": 2.1, "spread": 1.2}, "400 °C": {"r²SCAN": 2.9, "PBEsol": 3.9, "RPBE": 3.6, "spread": 1.0}}}, "log10 of the defect's own diffusion coefficient at 300 °C, in cm²/s": {"r²SCAN": -13.7, "PBEsol": -12.5, "RPBE": -12.5}, "limiting saddle, in r²SCAN": {"moving atoms": [{"element": "Si", "off the straight line": 0.18, "neighbours": {"Pd": "1 at 2.40, 1 at 2.42, 1 at 2.53, 1 at 2.71, 1 at 2.87", "Si": "1 at 2.51"}, "Bader charge": 0.55}, {"element": "Pd", "off the straight line": 0.45, "neighbours": {"Si": "1 at 2.30, 2 at 2.40", "Pd": "1 at 2.84"}, "Bader charge": -0.61}, {"element": "Si", "off the straight line": 0.24, "neighbours": {"Si": "1 at 2.38, 2 at 2.50", "Pd": "1 at 2.43, 1 at 2.58"}, "Bader charge": 0.1}], "structure": {"elements, in order": "Si24Pd32Si32Pd31", "positions": [[14.6627, 5.6875, 7.4988], [2.5875, 2.6223, 8.3258], [14.6627, 3.5083, 10.2904], [4.3126, 5.6875, 7.4988], [6.0376, 2.6223, 8.3258], [4.3126, 3.5083, 10.2904], [18.1127, 11.818, 7.4988], [6.0376, 8.7528, 8.3258], [18.1127, 9.6388, 10.2904], [7.7626, 5.6875, 7.4988], [9.4876, 2.6223, 8.3258], [7.7626, 3.5083, 10.2904], [7.7626, 11.818, 7.4988], [9.4876, 8.7528, 8.3258], [7.7626, 9.6388, 10.2904], [11.2126, 5.6875, 7.4988], [12.9377, 2.6223, 8.3258], [11.2126, 3.5083, 10.2904], [11.2126, 11.818, 7.4988], [12.9377, 8.7528, 8.3258], [11.2126, 9.6388, 10.2904], [14.6627, 11.818, 7.4988], [16.3877, 8.7528, 8.3258], [14.6627, 9.6388, 10.2904], [2.5875, 4.2367, 6.5], [14.6627, 1.8939, 6.5331], [16.3877, 4.9591, 9.2916], [0.8625, 1.1714, 9.3247], [6.0376, 4.2367, 6.5], [4.3126, 1.8939, 6.5331], [6.0376, 4.9591, 9.2916], [4.3126, 1.1714, 9.3247], [6.0376, 10.3672, 6.5], [18.1127, 8.0244, 6.5331], [19.8377, 11.0896, 9.2916], [4.3126, 7.3019, 9.3247], [9.4876, 4.2367, 6.5], [7.7626, 1.8939, 6.5331], [9.4876, 4.9591, 9.2916], [7.7626, 1.1714, 9.3247], [9.4876, 10.3672, 6.5], [7.7626, 8.0244, 6.5331], [9.4876, 11.0896, 9.2916], [7.7626, 7.3019, 9.3247], [12.9377, 4.2367, 6.5], [11.2126, 1.8939, 6.5331], [12.9377, 4.9591, 9.2916], [11.2126, 1.1714, 9.3247], [12.9377, 10.3672, 6.5], [11.2126, 8.0244, 6.5331], [12.9377, 11.0896, 9.2916], [11.2126, 7.3019, 9.3247], [16.3877, 10.3672, 6.5], [14.6627, 8.0244, 6.5331], [16.3877, 11.0896, 9.2916], [14.6627, 7.3019, 9.3247], [2.5891, 0.425, 11.1841], [14.6426, 5.7189, 12.9294], [2.6781, 2.7036, 14.1549], [15.4378, 4.7779, 15.1014], [6.0256, 0.4072, 11.1831], [4.3744, 5.6716, 13.0718], [5.9844, 2.5582, 13.8454], [3.8822, 5.0231, 15.8439], [6.0577, 6.5543, 11.1511], [18.1068, 11.846, 13.1474], [5.9698, 8.7378, 14.0222], [18.0548, 9.5488, 15.8488], [9.5006, 0.4107, 11.1559], [7.767, 5.7085, 13.1365], [9.4734, 2.5849, 14.0314], [7.7083, 3.4009, 15.8055], [9.478, 6.5315, 11.1752], [7.7766, 11.8053, 13.2134], [9.5164, 8.7209, 13.9868], [7.7736, 9.7575, 15.7146], [12.9447, 0.4244, 11.1833], [11.1645, 5.63, 13.2031], [13.0638, 2.6393, 13.9942], [11.2354, 3.6523, 15.664], [12.9098, 6.5572, 11.1414], [11.2825, 11.9165, 13.217], [12.9972, 8.6303, 14.0181], [11.2765, 9.5366, 15.8074], [16.4138, 6.5477, 11.159], [14.6479, 11.7784, 13.1553], [16.4251, 8.7925, 13.9267], [14.7174, 9.5622, 15.7898], [2.6227, 4.219, 12.1322], [14.6618, 1.8933, 12.0869], [18.3603, 2.7345, 15.6422], [6.0773, 4.1999, 12.0405], [4.3095, 1.8921, 12.1447], [6.1438, 4.9482, 14.8466], [0.916, 1.1968, 14.8397], [6.0641, 10.3569, 12.0909], [18.1427, 8.0219, 12.1129], [19.7286, 11.0688, 14.8917], [4.2091, 7.2564, 14.8883], [9.4869, 4.198, 12.0922], [7.798, 1.8641, 12.0805], [9.3394, 4.9447, 14.89], [7.6899, 1.2215, 14.8486], [9.5064, 10.3601, 12.0879], [7.7624, 8.0134, 12.093], [9.6425, 11.0313, 14.8448], [7.7621, 7.4509, 14.8817], [12.8956, 4.2067, 12.0653], [11.191, 1.8804, 12.0839], [13.0334, 4.9693, 14.7925], [11.3015, 1.3316, 14.8649], [12.9119, 10.3289, 12.0844], [11.1986, 7.9864, 12.1023], [12.9449, 10.9805, 14.8668], [11.1933, 7.3197, 14.891], [16.3937, 10.349, 12.0437], [14.6541, 8.0284, 12.0894], [16.4134, 11.0659, 14.8658], [14.8439, 7.2734, 14.8434]]}}}}, "in a cell of 90 sites, which isn't used": {"effective formation energy, eV": {"PBEsol": -0.48, "RPBE": -0.69}, "migration barrier, eV": {"along [010]": {"PBEsol": 1.07, "RPBE": 1.05}, "across [010]": {"PBEsol": 1.31, "RPBE": 1.31}}}, "for reference, copper's vacancy on (111), calculated alike": {"migration barrier, eV": {"r²SCAN": 0.74, "PBEsol": 0.75, "RPBE": 0.63}, "activation energy, with its formation, eV": {"r²SCAN": 1.61, "PBEsol": 1.68, "RPBE": 1.35}}, "doubts": ["In r²SCAN the Pd vacancy on (100) forms for under 0.15 eV, so in equilibrium this face wouldn't stay as it was cut.", "In r²SCAN the Si vacancy on (100) forms for under 0.15 eV, so in equilibrium this face wouldn't stay as it was cut.", "Some of these results are doubtful; see the notes after them."], "notes_on_the_results": {"doubts": ["We chose this cut among ideal ones. ", "In r²SCAN the Si adatom on (100) forms for under 0.15 eV, so in equilibrium this face wouldn't stay as it was cut."]}, "run_times": ["r²SCAN relaxation of the crystal, and its stresses in each functional, in the DFT code (8 atoms): 150 s on 16 vCPUs (AMD EPYC).", "r²SCAN relaxation of the clean face in the DFT code (15 atoms): 38 s on 16 vCPUs (Intel Xeon).", "r²SCAN relaxation, 39 runs (89 to 120 atoms): 9 to 23 s each on one H100.", "r²SCAN single point, with a search for lower electronic states, in the DFT code, 66 runs (89 to 120 atoms): 20 to 37 s each on one H100.", "PBEsol single point, with a search for lower electronic states, in the DFT code, 66 runs (89 to 120 atoms): 14 to 30 s each on one H100.", "RPBE single point, with a search for lower electronic states, in the DFT code, 66 runs (89 to 120 atoms): 15 to 30 s each on one H100.", "r²SCAN vibrations in the DFT code, 2 runs (90 to 120 atoms): 37 to 66 s each on one H100.", "search for forms and paths on a learned potential, 2 runs (89 to 119 atoms): 3,050 to 5,226 s each on 16 vCPUs (AMD EPYC, Intel Xeon).", "r²SCAN single points on proposed structures in the DFT code, 22 runs (89 to 119 atoms): 11 to 23 s each on one H100.", "r²SCAN climbing-image elastic band in the DFT code, 53 runs (89 to 119 atoms): 21 to 64 s each on one H100.", "r²SCAN vibrations, for some of the atoms, in the DFT code, 21 runs (89 to 119 atoms): 80 to 178 s each on one H100.", "r²SCAN relaxation, 2 runs (119 atoms): 143 to 176 s each on 16 vCPUs (Intel Xeon).", "search for forms and paths on a learned potential (119 atoms): 2,482 s on 32 vCPUs (AMD EPYC)."]}